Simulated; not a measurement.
{"formula": "C12H15NO4", "space_group": "P-1", "property": "effective masses", "method": {"name": "r²SCAN+rVV10 without spin–orbit coupling or phonons, as the bare bands' conductivity masses, averaged over each edge's carriers at 300 K", "program": "The DFT code and BoltzTraP2 26.3.1"}, "notes": ["A carrier's mass is the harmonic mean over directions.", "The distance to the next band is the least at one k-point, among the states within 0.1 eV of the edge.", "A density-of-states mass gives the effective density of states at 300 K, and can lie under the conductivity mass where a band isn't parabolic.", "Values are capped at 50 mₑ. A heavier mass is only rough, and the interpolation's noise can make it far too light.", "Coordinates of k are in the reciprocal axes of the conventional cell."], "caution": "The crystal's structure or ground state is in some doubt; see the notes after the results.", "values": {"electron_mass_mₑ": 19, "electron_masses_by_direction_mₑ": {"at 3° from c": 8.8, "at 5° from a": 27, "at 2° from the normal to the ac plane": "over 50"}, "electron_density_of_states_mass_mₑ": 11, "effective_density_of_conduction_states_at_300_K_per_cm3": 9.5e+20, "conduction_bottom_at": "zone-boundary point k = (0.5, −0.5, 0)", "distance_to_the_next_conduction_band_eV": 0.2, "hole_mass_mₑ": 14, "hole_masses_by_direction_mₑ": {"at 6° from a": 5.8, "at 13° from b": 24, "normal to the ab plane": "over 50"}, "hole_density_of_states_mass_mₑ": 8.5, "effective_density_of_valence_states_at_300_K_per_cm3": 6.2e+20, "valence_top_at": "Γ", "distance_to_the_next_valence_band_eV": 0.26}, "structure": {"cell": {"a": 6.493, "b": 9.259, "c": 9.523, "alpha": 107.45, "beta": 91.68, "gamma": 96.9}, "sites": [["C", "2i", 0.0162, 0.0238, 0.2883], ["C", "2i", 0.2197, 0.0094, 0.7167], ["C", "2i", 0.2468, 0.451, 0.0343], ["C", "2i", 0.2538, 0.3012, 0.9366], ["C", "2i", 0.2572, 0.5795, 0.9816], ["C", "2i", 0.2567, 0.1619, 0.9865], ["C", "2i", 0.2635, 0.2858, 0.7873], ["C", "2i", 0.2668, 0.5563, 0.8308], ["C", "2i", 0.2675, 0.4126, 0.7328], ["C", "2i", 0.269, 0.389, 0.5713], ["C", "2i", 0.3083, 0.8893, 0.5971], ["C", "2i", 0.3228, 0.0283, 0.8675], ["H", "2i", 0.0613, 0.13, 0.2629], ["H", "2i", 0.081, 0.9324, 0.2084], ["H", "2i", 0.0835, 0.037, 0.3985], ["H", "2i", 0.1025, 0.1307, 0.0206], ["H", "2i", 0.1257, 0.3185, 0.5151], ["H", "2i", 0.2538, 0.7139, 0.1704], ["H", "2i", 0.2433, 0.8822, 0.4879], ["H", "2i", 0.2692, 0.6547, 0.7915], ["H", "2i", 0.2692, 0.7771, 0.6122], ["H", "2i", 0.2809, 0.4968, 0.5463], ["H", "2i", 0.2839, 0.9233, 0.897], ["H", "2i", 0.3608, 0.1889, 0.0857], ["H", "2i", 0.3967, 0.3275, 0.5246], ["H", "2i", 0.4772, 0.9153, 0.6001], ["H", "2i", 0.4912, 0.0457, 0.8606], ["O", "2i", 0.1822, 0.3678, 0.2357], ["O", "2i", 0.243, 0.6109, 0.2734], ["O", "2i", 0.2529, 0.7221, 0.068], ["O", "2i", 0.2741, 0.1512, 0.6811], ["N", "2i", 0.2236, 0.4757, 0.1872]], "relaxed_in": "r²SCAN+rVV10", "starting_structure": "a measured one from the Crystallography Open Database"}, "ground_state": {"method": "r²SCAN+rVV10", "program": "dft", "energy_above_hull_meV_per_atom": 257, "magnetic_order": "none"}, "notes_on_the_results": {"notes": ["Electrons, whose edge lies at the zone-boundary point k = (0.5, −0.5, 0): 8.79 mₑ at 3° from c, 26.7 at 5° from a and 150 at 2° from the normal to the ac plane, with a harmonic mean of 19.0. Their density-of-states mass, with all bands and valleys, is 11.3 mₑ. At the edge's own wavevector, the next band lies 0.25 eV higher. Among the states within 0.1 eV of the edge, that vertical distance falls to about 0.20 eV.", "Holes, whose edge lies at Γ: 5.85 mₑ at 6° from a, 24.5 at 13° from b and 140 normal to the ab plane, with a harmonic mean of 13.7. Their density-of-states mass, with all bands and valleys, is 8.51 mₑ. At the edge's own wavevector, the next band lies 0.39 eV lower. Among the states within 0.1 eV of the edge, that vertical distance falls to about 0.26 eV.", "The remaining notes are on the crystal's structure and ground state.", "Its volume ends 6% smaller than in the measured structure from which it began. The calculation leaves out thermal and zero-point expansion.", "In our tests on crystals of molecules, so narrow a gap in r²SCAN+rVV10 was typically 25 to 40% narrower than HSE06's, which may itself be too narrow."], "on_the_method": {"known_error": "We have no test on crystals of molecules or on bands as narrow as its electrons' and holes', whose masses depend strongly on the functional, and whose real carriers often hop as small polarons."}}, "run_times": {"this_property": ["r²SCAN+rVV10 single point with band energies, 4 runs (64 atoms, 24 k-points): from 23 s to 49 s (both of those: bands at 320 k-points) on 16 vCPUs, summing to 2.4 min.", "BoltzTraP2, band interpolation and Boltzmann transport (64 atoms, 4 bands, 285 irreducible k-points): 2 s on 4 vCPUs (AMD EPYC).", "Together these used 38 vCPU-minutes."]}}